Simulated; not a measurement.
{"formula": "SrMgO2", "space_group": "Pnma", "property": "relaxed structure and formation energy", "method": {"name": "r²SCAN", "program": "dft", "known_error": "On oxides and halides in our tests, it missed measured formation enthalpies by 0.07 eV per atom and volumes by 1% on average. Its competing phases and elements may have used any of our builds. Put on one zero, their energies agreed within 0.13 meV per atom in nine of ten, but about one magnetic run in fifty ended in another state."}, "notes": ["DFT took every step of the relaxation. No distortion of lower symmetry was looked for, except any that an order of spins or orbitals brings, so the crystal may be unstable against one.", "The hull is built from a list of measured and predicted phases of these elements, in the same method. Most of those were relaxed by a learned potential and then loosely by DFT, which in a few left the potential's cell as it was.", "A label such as O1 counts that element's sites, in the structure's order.", "The formation energy is relative to fcc Sr (ferromagnetic in r²SCAN, unlike the real metal; the moments lower that metal by about 8 meV per Sr atom), hcp Mg and O₂ molecules.", "The gap in r²SCAN is typically 20 to 30% too narrow, by our tests."], "caution": "Some of these results are doubtful; see the notes after them.", "values": {"formation_energy_eV_per_atom": -2.87, "energy_above_hull_meV_per_atom": 104, "cohesive_energy_eV_per_atom": 5.17, "band_gap_eV": 4.38, "gap_is_direct": true, "least_direct_gap_eV": 4.38, "density_g_per_cm3": 4.33, "volume_Å3_per_atom": 13.81, "magnetic_order": "none", "dimensions_of_bonding": 3, "is_polar": false, "nearest_neighbours_Å": {"Mg–O": 1.96, "Sr–O": 2.58}, "neighbours": {"Sr": "7 O (2 at 2.58, 4 at 2.61 and 1 at 2.66 Å)", "Mg": "4 O (1 at 1.96, 2 at 2.00 and 1 at 2.01 Å) [MgO₄, with angles of 95, 103, 114 and 118°]", "O1": "2 Mg at 1.96 and 2.01 Å (176° apart) and 4 Sr (2 at 2.58 and 2 at 2.61 Å)", "O2": "2 Mg at 2.00 Å (114° apart) and 3 Sr (2 at 2.61 and 1 at 2.66 Å)"}, "shortest_distances_of_other_pairs_Å": {"Sr–Mg": 3.08, "Sr–Sr": 3.35, "Mg–Mg": 3.35}, "lowest_mixture_of_other_formulas": [{"formula": "MgO", "space_group": "Fm-3m", "share_of_atoms": 0.5, "formation_energy_eV_per_atom": -2.973, "structure_is_from": "the Materials Project"}, {"formula": "SrO", "space_group": "Fm-3m", "share_of_atoms": 0.5, "formation_energy_eV_per_atom": -2.976, "structure_is_from": "the Materials Project"}], "energy_above_that_mixture_meV_per_atom": 104, "lower_form_from_a_second_start": {"space_group": "Pnma", "cell": {"a": 5.71, "b": 3.416, "c": 10.847}, "sites": [["Sr", "4c", 0.0994, 0.25, 0.141], ["Mg", "4c", 0.411, 0.25, 0.8915], ["O", "4c", 0.1458, 0.25, 0.7505], ["O", "4c", 0.2033, 0.25, 0.476]]}}, "structure": {"cell": {"a": 5.828, "b": 3.35, "c": 11.313}, "sites": [["Sr", "4c", 0.1723, 0.25, 0.1309], ["Mg", "4c", 0.3152, 0.25, 0.8685], ["O", "4c", 0.0712, 0.25, 0.7435], ["O", "4c", 0.25, 0.25, 0.4585]], "relaxed_in": "r²SCAN", "before_relaxation": {"source": "a calculated one from the Open Quantum Materials Database", "space_group": "Pnma", "cell": {"a": 5.8, "b": 3.346, "c": 11.293}, "sites": [["Sr", "4c", 0.1727, 0.25, 0.1313], ["Mg", "4c", 0.3171, 0.25, 0.8698], ["O", "4c", 0.0716, 0.25, 0.7442], ["O", "4c", 0.2479, 0.25, 0.4599]]}}, "notes_on_the_results": {"notes": ["Through its 7 O, Sr shares faces with 2 Sr, edges with 4 Sr and 5 Mg, and corners with 4 Sr and 4 Mg. Through its 4 O, Mg shares edges with 5 Sr, and corners with 4 Sr and 4 Mg (Mg–O–Mg 114 to 176°).", "Started from a learned potential's guess instead, DFT relaxes the crystal into another form, with space group Pnma and 13.22 Å³ per atom, which is 17 meV per atom lower, and which the energy above the hull doesn't count.", "Neighbours in that form: Sr has 7 O at 2.50 to 2.72 Å. Mg has 5 O at 2.04 to 2.20 Å [MgO₅ trigonal bipyramid]. O1 has 2 Mg at 2.04 and 2.15 Å (176° apart) and 4 Sr (2 at 2.50 and 2 at 2.54 Å). O2 has 3 Mg (2 at 2.05 and 1 at 2.20 Å) and 3 Sr (1 at 2.59 and 2 at 2.72 Å). The shortest Mg–Mg distance is 3.08 Å, Sr–Mg 3.21 Å and Sr–Sr 3.42 Å.", "The other values and the later notes are of the crystal, and not of that form.", "Learned potentials relaxed some other structures of this formula and put them higher, and DFT didn't calculate them. The nearest is in space group R-3m, and is estimated to lie about 105 meV per atom higher.", "The relaxed crystal is itself among the listed phases, one built by analogy with a form of SrZnO₂.", "No moments survive from a start with parallel spins.", "The band gap is direct, at Γ."]}, "run_times": {"relaxation_and_ground_state": ["The learned potential PET-MAD, first guess at the structure, which DFT may not use (16 atoms): 14 s on 4 vCPUs (AMD EPYC).", "r²SCAN single point, 4 runs (16 atoms): from 16 s (60 k-points, spin-polarised) to 19 s (210 k-points) on 4 vCPUs (AMD EPYC), summing to 67 s.", "r²SCAN relaxation, 3 runs (16 atoms): from 7 s (24 k-points, 4 steps) to 20 s (48 k-points, 6 steps) on 4 vCPUs (AMD EPYC), summing to 44 s.", "r²SCAN single point with band energies (16 atoms, 48 k-points, bands at 76 k-points): 8 s on 16 vCPUs (AMD EPYC).", "r²SCAN single point with band energies (16 atoms, 48 k-points, bands at 4 k-points): 7 s on 4 vCPUs (AMD EPYC).", "Together these used 11 vCPU-minutes."]}}